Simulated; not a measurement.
{"formula": "Ti2RhPt", "space_group": "P4/mmm", "property": "relaxed structure and formation energy", "method": {"name": "r²SCAN", "program": "dft", "known_error": "On alloys and other crystals with few anions or none in our tests, it missed measured formation enthalpies by 0.05 eV per atom and volumes by 1.5% on average. Its competing phases and elements may have used any of our builds. Put on one zero, their energies agreed within 0.13 meV per atom in nine of ten, but about one magnetic run in fifty ended in another state."}, "notes": ["A learned potential took the relaxation's first steps, and DFT finished it. No distortion of lower symmetry was looked for, except any that an order of spins or orbitals brings, so the crystal may be unstable against one.", "The values with spin–orbit coupling rest on a further run, with no atom moved and the spins started along c. All the others leave it out.", "The hull is built from a list of measured and predicted phases of these elements, in the same method. Most of those were relaxed by a learned potential and then loosely by DFT, which in a few left the potential's cell as it was.", "In our tests the cohesive energies of 22 transition metals missed by 0.4 eV per atom on average, and a compound carries its elements' errors in proportion.", "The states at the Fermi level are averaged over about 0.1 eV.", "The formation energy is relative to ω-Ti (lower in r²SCAN than its usual form), fcc Rh and fcc Pt.", "Our list of phases has no other structure of this formula, so none was compared.", "r²SCAN can give a metal moments that are too large, or that the real one lacks, and can choose the wrong order."], "structure": {"cell": {"a": 4.047, "c": 3.677}, "sites": [["Ti", "2e", 0, 0.5, 0.5], ["Rh", "1a", 0, 0, 0], ["Pt", "1c", 0.5, 0.5, 0]], "relaxed_in": "r²SCAN", "before_relaxation": {"source": "a calculated one from the Alexandria database", "space_group": "P4/mmm", "cell": {"a": 4.046, "c": 3.727}, "sites": [["Ti", "2e", 0, 0.5, 0.5], ["Rh", "1a", 0, 0, 0], ["Pt", "1c", 0.5, 0.5, 0]]}}, "values": {"formation_energy_eV_per_atom": -0.891, "energy_above_hull_meV_per_atom": 19, "cohesive_energy_eV_per_atom": 6.01, "band_gap_eV": 0.0, "states_at_fermi_level_per_eV_per_atom": 0.72, "unenhanced_sommerfeld_coefficient_mJ_per_K2_per_mol_of_atoms": 1.7, "density_g_per_cm3": 10.85, "volume_Å3_per_atom": 15.06, "magnetic_order": "antiferromagnetic", "kind_of_order_is_decided_in_this_method": true, "net_moment_μB_per_formula_unit": 0.0, "formation_energy_with_spin_orbit_eV_per_atom": -0.889, "band_gap_with_spin_orbit_eV": 0.0, "states_at_fermi_level_with_spin_orbit_per_eV_per_atom": 0.74, "dimensions_of_bonding": 3, "is_polar": false, "nearest_neighbours_Å": {"Ti–Pt": 2.73, "Ti–Rh": 2.73}, "neighbours": {"Ti": "4 Rh at 2.73 Å, 4 Pt at 2.73 Å and 4 Ti at 2.86 Å [cuboctahedron]", "Rh": "8 Ti at 2.73 Å and 4 Pt at 2.86 Å [cuboctahedron]", "Pt": "8 Ti at 2.73 Å and 4 Rh at 2.86 Å [cuboctahedron]"}, "shortest_distances_of_other_pairs_Å": {"Rh–Rh": 3.68, "Pt–Pt": 3.68}, "lowest_mixture_of_other_formulas": [{"formula": "TiRh", "space_group": "Cmcm", "share_of_atoms": 0.5, "formation_energy_eV_per_atom": -0.814, "structure_is_by_analogy": true}, {"formula": "TiPt", "space_group": "P2_1/m", "share_of_atoms": 0.5, "formation_energy_eV_per_atom": -1.005, "structure_is_by_analogy": true}], "energy_above_that_mixture_meV_per_atom": 19}, "run_times": {"relaxation_and_ground_state": ["The learned potential PET-MAD, first guess at the structure, which DFT may not use (4 atoms): 14 s on 4 vCPUs (AMD EPYC).", "r²SCAN single point, 12 runs: from 5 s (4 atoms, 500 k-points, light settings) to 29 s (16 atoms, 126 k-points, spin-polarised, light settings) on 4 vCPUs (AMD EPYC), summing to 2.9 min.", "r²SCAN single point (8 atoms, 1,728 k-points, spin-polarised): 18 s on 16 vCPUs (AMD EPYC).", "r²SCAN relaxation (4 atoms, 600 k-points, spin-polarised, 5 steps): 16 s on 4 vCPUs (AMD EPYC).", "r²SCAN relaxation, 3 runs (spin-polarised, 4 steps): from 12 s (4 atoms, 3,528 k-points) to 25 s (8 atoms, 1,728 k-points) on 16 vCPUs (AMD EPYC), summing to 51 s.", "r²SCAN single point, 2 runs (spin-polarised, light settings): 21 s (8 atoms, 294 k-points) and 28 s (4 atoms, 500 k-points) on 4 vCPUs (AMD EPYC).", "r²SCAN single point with band energies (8 atoms, 1,728 k-points, bands at 186 k-points, spin-polarised): 24 s on 16 vCPUs (AMD EPYC).", "r²SCAN single point with density of states (8 atoms, 144 k-points, 1,152-point k-mesh for the density of states, spin-polarised): 24 s on 4 vCPUs (AMD EPYC).", "r²SCAN+SOC single point with density of states (8 atoms, 144 k-points, 1,152-point k-mesh for the density of states): 24 s on 16 vCPUs (AMD EPYC).", "Together these used 50 vCPU-minutes."]}}